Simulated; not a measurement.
{"formula": "Cs2Sr2BiAs", "space_group": "P4mm", "property": "band gap", "method": {"name": "HSE06, without phonons or spin–orbit coupling, but for the values that name the coupling", "program": "dft", "known_error": "In our tests on 56 compounds of Tl, Pb or Bi, HSE06 without spin–orbit coupling missed the measured gap by 0.5 eV on average, and was usually too wide."}, "notes": ["The change that spin–orbit coupling makes to the gap is from HSE06 made self-consistent with it.", "In our tests on 16 gaps under 4 eV, HSE06 with the coupling was 0.2 eV narrower than measured on average, and it can be 1 eV narrower in an ionic crystal."], "structure": {"cell": {"a": 5.572, "c": 8.637}, "sites": [["Cs", "1a", 0, 0, 0], ["Cs", "1b", 0.5, 0.5, 0.2515], ["Sr", "2c", 0.5, 0, 0.6469], ["Bi", "1a", 0, 0, 0.4314], ["As", "1b", 0.5, 0.5, 0.8159]], "relaxed_in": "r²SCAN+rVV10", "starting_structure": "a calculated one from the Open Quantum Materials Database"}, "values": {"band_gap_eV": 1.53, "gap_type": "direct", "valence_top_at": "Γ", "conduction_bottom_at": "Γ", "least_direct_gap_eV": 1.53, "band_gap_with_spin_orbit_eV": 1.12, "least_direct_gap_with_spin_orbit_eV": 1.12}, "ground_state": {"method": "r²SCAN+rVV10", "program": "dft", "energy_above_hull_meV_per_atom": 19, "band_gap_eV": 1.36, "band_gap_with_spin_orbit_eV": 0.99, "magnetic_order": "none"}, "notes_on_the_results": {"notes": ["The valence bands are as high at M, to within 0.01 eV."]}, "run_times": {"this_property": ["HSE06 single point (6 atoms, 64 k-points): 9 s on 16 vCPUs (AMD EPYC).", "HSE06 single point with band energies (6 atoms, 18 k-points, bands at 1 k-point): 9 s on 16 vCPUs (Intel Xeon).", "HSE06+SOC single point with band energies (6 atoms, 18 k-points, bands at 1 k-point): 27 s on 16 vCPUs (AMD EPYC).", "Together these used 12 vCPU-minutes."]}}